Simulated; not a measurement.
{"formula": "Cs2Li2HfPo4", "space_group": "C222", "property": "spin–orbit splittings at the band edges", "method": {"name": "r²SCAN with spin–orbit coupling", "program": "dft", "known_error": "In our tests on 11 semiconductors with no atom heavier than tellurium, r²SCAN's split-off energies were typically 5% under the measured ones (in Carrier and Wei, arXiv:cond-mat/0403409), while its gaps are usually too narrow, and its spin splittings have had only one test against measurement (Sakano et al., arXiv:1205.3005)."}, "notes": ["The bands, and so the gap, were made self-consistent with spin–orbit coupling, with no atom moved.", "Coordinates of k are in the reciprocal axes of the conventional cell.", "The remaining notes are on the crystal's structure and ground state.", "Nearly all the compounds of Po from which the hull is built are copies of like elements' compounds, so a missing competing phase is likelier than usual.", "Without spin–orbit coupling, the gap in r²SCAN+rVV10 of a compound of Pb, Bi or Po can be far wider than the real one, as it is in PbTe and Bi₂Te₃.", "With spin–orbit coupling a gap in r²SCAN+rVV10 is usually too narrow, so it needn't be nearer the real one than the gap without."], "structure": {"cell": {"a": 6.831, "b": 15.133, "c": 6.82}, "sites": [["Cs", "4k", 0.25, 0.25, 0.2599], ["Li", "2a", 0, 0, 0], ["Li", "2c", 0.5, 0, 0.5], ["Hf", "2b", 0, 0.5, 0], ["Po", "8l", 0.241, 0.3962, 0.7604]], "relaxed_in": "r²SCAN+rVV10", "starting_structure": "a guess, made by putting other elements into another crystal's structure, with its cell estimated from like compounds, by learned potentials and a fit to DFT's volumes"}, "values": {"r²SCAN_gap_without_the_coupling_eV": 1.86, "r²SCAN_gap_with_the_coupling_eV": 1.64, "valence_top_at": "near k = (0, 0, 0.47)", "conduction_bottom_at": "near k = (0.03, 0.99, 0)", "valence_spin_splitting_meV": 17, "valence_spin_splitting_coefficient_α_eV_Å": 0.29, "conduction_spin_splitting_meV": 13, "conduction_spin_splitting_coefficient_α_eV_Å": 0.27}, "ground_state": {"method": "r²SCAN+rVV10", "program": "dft", "energy_above_hull_meV_per_atom": 0, "magnetic_order": "none"}, "notes_on_the_results": {"notes": ["Without the coupling, neither edge is a threefold level that lies clear of the other bands, so no split-off energy is given.", "Spins at the valence edge: the band's two branches lie 17 meV apart. The edge lies 0.029 Å⁻¹ from the zone-boundary point k = (0, 0, 0.5), where time reversal makes them meet, and 4.1 meV higher than the band there. Near that point they part by 2αk, with a linear coefficient α of 0.29 eV Å along [0 0 1] and 0.07 across it. The spins keep mostly to one axis, along [0 0 1]. Their component along it makes up 95% of their squared length, with each direction of k weighted by its splitting squared. But the spin–orbit field that splits the branches keeps less to one axis than the spins do, since they follow it more fully along some axes than along others. The field's share, which is the largest α² over the sum of α² along α's three principal axes, is 91%, and counts as the overall share. Rashba's pattern makes up 0% of the spins' squared length, with the same weights.", "Spins at the conduction edge: the band's two branches lie 13 meV apart. The edge lies 0.024 Å⁻¹ from the zone-boundary point k = (0, 1, 0), where time reversal makes them meet, and 3.4 meV lower than the band there. Near that point they part by 2αk, with a linear coefficient α of 0.27 eV Å along [1 0 0] and next to nothing across it. The spins keep mostly to one axis, along [1 0 0]. Their component along it makes up 97% of their squared length, with each direction of k weighted by its splitting squared. Rashba's pattern makes up 0% of the spins' squared length, with the same weights."]}, "run_times": {"this_property": ["r²SCAN single point, 2 runs (9 atoms): 15 s (36 k-points) and 45 s (120 k-points) on 4 vCPUs (Intel Xeon).", "r²SCAN single point with band energies, 3 runs (9 atoms, 36 k-points): from 41 s (bands at 8 k-points) to 68 s (bands at 52 k-points) on 4 vCPUs (Intel Xeon), summing to 2.6 min.", "r²SCAN+SOC single point with band energies (9 atoms, 36 k-points, with a search for the band edges over many further k-points): 6.3 min on 16 vCPUs (Intel Xeon).", "Together these used 1.9 vCPU-hours."]}}